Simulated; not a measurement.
{"property": "formation energy and charge levels of a defect in a 2D semiconductor or insulator", "host": "monolayer PdS₂ (pentagonal)", "formula": "PdS2", "defect": "Au on a site of S", "symbol": "Au_S", "series": ["Atoms on a site of S, in monolayer PdS₂, with what is put in changing", "Monolayers with Au on the site of an anion, with the host changing"], "method": "Plane-wave PAW DFT in our DFT code, on a free-standing monolayer that repeats only in its plane, with no symmetry and no vibrations. r²SCAN+rVV10 made 82 rough relaxations in a cell of 48 sites at one k-point, from different sites, remade bonds, random moves and net spins, and from the lowest neutral shapes among 120 relaxations in a learned potential. The search had no starts from the learned potential PET-MAD. In 3,051 other cases its starts gave a neutral form over 0.1 eV (4% of a typical gap) below the other first starts' in 1.0%, and such a form of another defect in 2.4%. That test covered only neutral states. r²SCAN+rVV10 relaxed the lowest few at each charge in the main cell of 72 sites at Γ, and HSE06, which has no dispersion here, relaxed the lowest few of those, and each charge's shape at the next. r²SCAN+rVV10 also tried HSE06's lowest. rev-vdW-DF2 relaxed only r²SCAN+rVV10's lowest, or failing that HSE06's. Each of these three functionals has its own lattice, which is held. Forces were brought under 0.025 eV/Å. The charges from −2 to +2 were tried. The screened hybrid is a single point on HSE06's structure. It is r²SCAN with a share of exact exchange that follows the sheet's calculated screening, from 7% at short range to 100% at long range. Spin–orbit coupling is only in the values that name it, which are single points with any moment along the normal. Each listed charge's lowest state in the main cell was tested by our DFT code's search for lower electronic states. A charged cell is corrected to a lone defect by our own form of the dielectric-slab correction (after Komsa and others, Phys. Rev. X 4, 031044), with r²SCAN+rVV10's static polarisabilities and the far atoms' potentials.", "lab_check_and_known_error": "This kind missed its lab check for levels, sites and ionisation energies, and passed it for the type of doping. The levels were measured by tunnelling in Mo and W dichalcogenides on substrates, while these sheets are free, and are themselves uncertain by 0.1 to 0.35 eV. With spin–orbit shifts added, HSE06's one-electron levels missed 21 measured depths by 0.30 eV on average (14% of the gap, against a mark of 10%), mostly by being shallower, and ordered 87% of clearly different pairs rightly. Its charge transition levels missed 12 by 0.29 eV (15%), the screened hybrid's by 0.27 (14%), and both ordered only 55% rightly. HSE06 had the measured type of doping in 24 of 26 cases, and the site, shape or spin in 10 of 14, some of them measured on thicker crystals, and two hosts' ionisation energies missed by 3% on average. Before doubtful measurements were set aside those were 25 of 29, 10 of 15 and, for three hosts, 6%. No formation energy was checked against a measurement. In r²SCAN+rVV10, and mostly in Mo and W dichalcogenides, a cell about twice as large moved formation energies and levels by 0.02 eV on average (under 1% of the mean energy or gap), though a shallow carrier's can move by 0.2. In that functional VASP repeated 49 formation energies to 0.02 eV on average (0.7% of their mean size), and 99 levels to under 0.01 eV (0.3% of the gap). In 59 cases from across this kind, a search with three times the starts found an HSE06 state that was over 0.1 eV lower (4% of a typical gap) at 10 of 195 charges, by up to 0.85 eV, though at none in a Mo or W dichalcogenide.", "definitions": "A defect counts as named while its guests stay near their sites and no other atom leaves its own by most of a bond. Other defects of the same atoms, such as swaps, weren't searched in full. Charge transition levels are thermodynamic, between the lowest shapes and spins found at each charge, and include the weakly screened energy of charging a sheet in vacuum. Of the band gaps, only the screened hybrid's and G₀W₀'s have that energy too, so a level just beyond another method's edge (a negative depth) can be inside a free sheet's gap. The screened hybrid's depths can be a few tenths of an eV too large, as its gap is mostly wider than G₀W₀'s and lacks spin–orbit coupling. A substrate or a dielectric would narrow the gap, and make donors and acceptors shallower. A carrier spreads over the cell if its mean weight on the outer half of the atoms is over 60% of that on all. A charge that is only such a carrier isn't counted, and a method that doesn't hold a charge has no value for its levels. A defect that is positive at mid-gap acts as a donor, and one that is negative as an acceptor, while a neutral one may still be a deep trap. There two charges are given where a level lies within 0.1 eV, and a neutral defect's spread carrier counts as given up. The screening length is 2π times the in-plane polarisability. One-electron levels are Kohn–Sham eigenvalues above that method's valence band, aligned by the far atoms with no charge correction. They're among the ten bands on either side of the last filled one, less those that spread over the cell. Without spin or spin–orbit coupling each holds two electrons. HSE06's solid reservoirs have r²SCAN+rVV10's cells, which are scaled to its own minimum unless they hold layers, chains or molecules. In a limit that is rich in one of the host's elements, the monolayer sets the other's, and no further compound is considered. A method in which the monolayer is unstable against its elements has no such limits. Heights count from the bent sheet, and nearest atoms are in Å from the defect's middle, with z along the normal. Moments are Hirshfeld's. A small v is a vacancy.", "notes": ["HSE06 suits metals poorly, so its formation energies that rest on metallic Pd are less sure, though the levels don't rest on that. In HSE06, r²SCAN+rVV10 and rev-vdW-DF2 that metal has a cohesion of about 3.0, 4.4 and 4.0 eV an atom.", "Au_S(-1) bends or strains the whole cell, so its energy depends on the cell's size.", "At the charge +2, r²SCAN+rVV10 didn't hold a further hole at the defect.", "In HSE06 the level to the charge -2 lies well inside the conduction band, and isn't listed."], "host_values": {"lattice_constants_Å": {"HSE06": [5.427, 5.524], "r²SCAN+rVV10": [5.407, 5.526], "rev-vdW-DF2": [5.435, 5.551]}, "bonds_in_HSE06_Å": {"S–S": [2.08], "Pd–S": [2.31, 2.32]}, "band_gap_eV": {"HSE06": 2.19, "screened hybrid": 2.76, "r²SCAN+rVV10": 1.44, "rev-vdW-DF2": 1.3, "r²SCAN+rVV10 with spin–orbit coupling": 1.41, "G₀W₀ from r²SCAN, on HSE06's structure": 2.49}, "valence_band_from_the_vacuum_eV": {"HSE06": -6.2, "screened hybrid": -6.53, "r²SCAN+rVV10": -5.75, "rev-vdW-DF2": -5.78, "r²SCAN+rVV10 with spin–orbit coupling": -5.75}, "static_screening_length_in_r²SCAN+rVV10_Å": 24.8, "formation_energy_eV_per_formula_unit": {"HSE06": -1.29, "r²SCAN+rVV10": -0.65, "rev-vdW-DF2": -0.58}}, "formation_energy_when_neutral_eV": {"from fcc Au and α-S": {"HSE06": 2.87, "r²SCAN+rVV10": 2.84, "rev-vdW-DF2": 2.6}, "on the two limits": "They are lower bounds, since a guest's own compounds with the host's elements may form first, which can raise them by several eV.", "S-rich, with Au from fcc Au": {"HSE06": 2.87, "r²SCAN+rVV10": 2.84, "rev-vdW-DF2": 2.6}, "Pd-rich, with Au from fcc Au": {"HSE06": 2.22, "r²SCAN+rVV10": 2.51, "rev-vdW-DF2": 2.31}}, "charge_with_the_Fermi_level_at_mid_gap": {"HSE06": "0", "screened hybrid": "0", "r²SCAN+rVV10": "0", "rev-vdW-DF2": "0"}, "charges_stable_within_the_gap": {"HSE06": [1, 0, -1], "screened hybrid": [1, 0, -1]}, "charge_transition_levels": [{"transition": "(+1/0)", "from_the_vacuum_eV": {"HSE06": -5.84, "screened hybrid": -5.91, "r²SCAN+rVV10": -5.81, "rev-vdW-DF2": -5.85, "r²SCAN+rVV10 with spin–orbit coupling": -5.82}, "above_the_valence_band_eV": {"HSE06": 0.36, "screened hybrid": 0.62, "r²SCAN+rVV10": -0.05, "rev-vdW-DF2": -0.07, "r²SCAN+rVV10 with spin–orbit coupling": -0.07}, "below_the_conduction_band_eV": {"HSE06": 1.83, "screened hybrid": 2.13, "r²SCAN+rVV10": 1.49, "rev-vdW-DF2": 1.37, "r²SCAN+rVV10 with spin–orbit coupling": 1.49}}, {"transition": "(0/-1)", "from_the_vacuum_eV": {"HSE06": -4.54, "screened hybrid": -4.58, "r²SCAN+rVV10": -4.53, "rev-vdW-DF2": -4.69, "r²SCAN+rVV10 with spin–orbit coupling": -4.54}, "above_the_valence_band_eV": {"HSE06": 1.66, "screened hybrid": 1.95, "r²SCAN+rVV10": 1.22, "rev-vdW-DF2": 1.09, "r²SCAN+rVV10 with spin–orbit coupling": 1.2}, "below_the_conduction_band_eV": {"HSE06": 0.53, "screened hybrid": 0.81, "r²SCAN+rVV10": 0.21, "rev-vdW-DF2": 0.21, "r²SCAN+rVV10 with spin–orbit coupling": 0.21}}], "agreement_of_the_methods": "HSE06, r²SCAN+rVV10 and rev-vdW-DF2 agree on the sign of the formation energy from the elements, and span 0.27 eV, or 9% of the largest. HSE06, screened hybrid, r²SCAN+rVV10 and rev-vdW-DF2 agree on its charge at mid-gap. From the vacuum, the 4 functionals' (+1/0) levels span 0.10 eV, or 5% of HSE06's gap. From the vacuum, the 4 functionals' (0/-1) levels span 0.16 eV, or 7% of HSE06's gap.", "states": [{"charge": 1, "method": "HSE06", "net_spin_μB": 0, "structure": "One Au lies 0.60 Å outwards and 0.09 Å sideways from a site of S, with 1 S at 2.25 Å and 2 Pd at 2.64 and 2.69 Å. The sheet bends by 0.2 Å across the cell.", "Bader_charges_e": ["Au +0.16"], "one_electron_levels_in_the_gap_eV": {"HSE06": ["1.12: empty, 48% on S, 27% on Pd, 24% on Au", "1.44: empty, 46% on S, 45% on Pd, 9% on Au", "2.03: empty, 38% on S, 33% on Pd, 29% on Au"], "r²SCAN+rVV10 with spin–orbit coupling": ["0.50 (×2): empty", "0.80 (×2): empty", "1.36 (×2): empty"]}, "charge_correction_eV": 0.75, "nearest_atoms": ["Au 0.00 0.00 1.21", "S -0.95 1.20 -0.45", "Pd 2.26 0.70 -0.08", "Pd -0.55 -2.16 -0.21", "S 1.59 -2.63 0.53", "S 1.76 2.83 0.65", "Pd -3.16 0.60 0.04", "S 2.78 -1.47 -0.72", "Pd -0.43 3.40 0.11", "S -2.70 -1.52 -0.77"]}, {"charge": 0, "method": "HSE06", "net_spin_μB": 1, "structure": "One Au lies 0.36 Å outwards and 0.31 Å sideways from a site of S, with 1 S at 2.35 Å and 3 Pd at 2.60, 2.62 and 3.23 Å.", "largest_moments_μB": ["Au 0.33", "S 0.32", "Pd 0.07", "Pd 0.06"], "Bader_charges_e": ["Au +0.01"], "one_electron_levels_in_the_gap_eV": {"HSE06": ["0.53: up, filled, 50% on S, 28% on Au, 22% on Pd", "1.73: up, empty, 46% on Pd, 44% on S, 10% on Au", "1.67: down, empty, 48% on S, 30% on Pd, 22% on Au", "1.88: down, empty, 47% on Pd, 43% on S, 10% on Au"], "r²SCAN+rVV10 with spin–orbit coupling": ["0.29: filled", "0.95: empty", "1.10: empty", "1.17: empty"]}, "nearest_atoms": ["Au 0.00 0.00 0.96", "S -0.97 1.11 -0.87", "Pd 2.42 0.42 0.05", "Pd -0.32 -2.41 0.04", "S 1.80 2.58 0.58", "S 1.81 -2.97 0.74", "Pd -3.04 0.43 -0.06", "S 2.93 -1.75 -0.51", "S -2.45 -1.75 -0.65", "Pd -0.35 3.21 -0.11"]}, {"charge": -1, "method": "HSE06", "net_spin_μB": 0, "structure": "One S lies 0.93 Å outwards and 0.79 Å sideways from a site of S, with 1 Au at 2.29 Å and 2 Pd at 2.33 and 2.39 Å. One Au lies 1.18 Å inwards and 0.41 Å sideways from a site of S, with 2 S at 2.29 and 2.87 Å and 4 Pd at 2.53, 2.60, 3.07 and 3.28 Å. Those two sites are 2.09 Å apart. The sheet bends by 0.5 Å across the cell.", "Bader_charges_e": ["S -0.42", "Au -0.05"], "one_electron_levels_in_the_gap_eV": {"HSE06": ["0.02: filled, 64% on S, 34% on Pd", "0.07: filled, 64% on S, 30% on Pd, 6% on Au", "0.14: filled, 63% on S, 34% on Pd", "0.64: filled, 55% on S, 27% on Pd, 18% on Au", "2.17: empty, 48% on Pd, 44% on S, 8% on Au"], "r²SCAN+rVV10 with spin–orbit coupling": ["0.10 (×2): filled", "0.50 (×2): filled"]}, "charge_correction_eV": 0.73, "nearest_atoms": ["S -1.05 0.80 -2.06", "Au 0.62 -0.42 -1.07", "Pd 0.04 2.59 -0.90", "Pd -2.61 -0.13 -0.60", "Pd 3.11 -0.26 -0.65", "Pd 0.24 -2.95 -0.63", "S 2.20 1.80 -0.17", "S -2.12 3.33 -1.13", "S 2.34 -3.49 0.16", "S -3.03 1.99 0.19", "S -1.96 -2.33 -1.16"]}], "lowest_neutral_shapes_of_the_search": [{"method": "r²SCAN+rVV10, roughly, in the small cell", "above_the_lowest_eV": 0.0, "net_spin_μB": 1, "structure": "One Au lies 0.16 Å outwards and 0.37 Å sideways from a site of S, with 1 S at 2.33 Å and 3 Pd at 2.58, 2.60 and 3.09 Å. The sheet bends by 0.2 Å across the cell."}, {"method": "r²SCAN+rVV10, roughly, in the small cell", "above_the_lowest_eV": 0.31, "net_spin_μB": 1, "structure": "One Au lies 1.41 Å inwards and 0.63 Å sideways from a site of S, with 2 S at 2.26 and 2.44 Å and 2 Pd at 2.59 Å. The sheet bends by 0.5 Å across the cell."}], "run_times": ["r²SCAN+rVV10 single point in our DFT code (48 atoms): 17 s on 4 vCPUs (AMD EPYC).", "r²SCAN+rVV10 rough relaxations of the search, up to eight in turn, in our DFT code, 19 runs (48 atoms): 95 to 1,723 s each on 4 vCPUs (AMD EPYC 9755).", "relaxations with a learned potential, and not DFT (48 atoms): 5 s on one shared H100.", "r²SCAN+rVV10 single point in our DFT code, 6 runs (72 atoms): 18 to 132 s each on 16 vCPUs (AMD EPYC, AMD EPYC 9755, Intel Xeon 6975P-C).", "r²SCAN+rVV10 relaxation in our DFT code, 9 runs (72 atoms): 80 to 297 s each on 16 vCPUs (AMD EPYC 9755, Intel Xeon 6975P-C).", "HSE06 single point in our DFT code (72 atoms): 10 s on one H200.", "HSE06 relaxation in our DFT code, 10 runs (72 atoms): 11 to 26 s each on one H100.", "HSE06 search for a lower electronic state in our DFT code, 4 runs (72 atoms): 21 to 28 s each on one H100.", "r²SCAN+rVV10 search for a lower electronic state in our DFT code, 4 runs (72 atoms): 187 to 198 s each on 16 vCPUs (AMD EPYC 9755).", "screened hybrid single point in our DFT code (72 atoms): 20 s on one H100.", "screened hybrid single point with a search for a lower electronic state in our DFT code, 4 runs (72 atoms): 28 to 64 s each on one H100.", "rev-vdW-DF2 single point in our DFT code (72 atoms): 16 s on 16 vCPUs (AMD EPYC).", "rev-vdW-DF2 relaxation with a search for a lower electronic state in our DFT code, 4 runs (72 atoms): 98 to 192 s each on 16 vCPUs (AMD EPYC 9755).", "r²SCAN+rVV10 spin–orbit single point in our DFT code (72 atoms): 13 s on one H100.", "r²SCAN+rVV10 spin–orbit single point with a search for a lower electronic state in our DFT code, 4 runs (72 atoms): 15 to 29 s each on one H100."]}